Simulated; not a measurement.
{"formula": "MnIr3", "space_group": "I4/mmm", "property": "magnetocrystalline anisotropy and orbital moments", "method": {"name": "r²SCAN with spin–orbit coupling, in the projected form, by second variation, summed by tetrahedra", "program": "dft", "known_error": "On 20 ferromagnetic metals in our tests, given their measured structures and orders, it had the measured easy direction for 16 and the anisotropy constant within a factor of two for 10, but another order can reverse its sign. r²SCAN has no unique form for spins that can tilt. On 60 random magnets with small cells, in the DFT code but with smearing, older PAW data and coarser k-meshes, the spin–orbit part in its multicollinear form, which we trust less, differed from the projected form's by a median of 21%, and had the other sign for 6. In the projected form, second variation came within 10% of self-consistent runs for 56 of the 58 of those that had both."}, "notes": ["With so heavy an element, second variation can be a third off a self-consistent result.", "The anisotropy is for 0 K, and includes the dipolar energy. We haven't tested the orbital moments against measurements.", "An element's sites are numbered as they come in the structure.", "The remaining notes are on the crystal's structure and ground state.", "r²SCAN can give a metal moments that are too large, or that the real one lacks, and can choose the wrong order."], "values": {"anisotropy_constant_MJ_per_m3": -2.25, "anisotropy_energy_meV_per_magnetic_atom": -0.78, "easy_plane_at_right_angles_to": "c", "direction_is_clear_of_the_k_point_error": true, "orbital_moments_μB": {"spins along c": {"Mn": 0.072, "Ir3": 0.078}, "spins along [110]": {"Mn": 0.072, "Ir3": 0.062}}}, "structure": {"cell": {"a": 3.809, "c": 15.359}, "sites": [["Mn", "4e", 0, 0, 0.1237], ["Ir", "4c", 0, 0.5, 0], ["Ir", "4d", 0, 0.5, 0.25], ["Ir", "4e", 0, 0, 0.3744]], "relaxed_in": "r²SCAN", "starting_structure": "a calculated one from the Alexandria database"}, "ground_state": {"method": "r²SCAN", "program": "dft", "energy_above_hull_meV_per_atom": 12, "magnetic_order": "antiferromagnetic"}, "notes_on_the_results": {"notes": ["In the calculated order, spins are opposed in 1/5 of the Mn–Mn pairs at 3.81 Å and in all at 4.72 Å. The real crystal's pattern can be another.", "Spin–orbit coupling is added to the collinear state by second variation. In r²SCAN the spin moments within atomic spheres are Mn ±3.45, Ir3 ±0.04 μB.", "The spins lie in the plane at right angles to c. Along c they cost 0.78 meV per magnetic atom more, so K = −2.25 MJ/m³, to within about 0.52 from the k-points and how they are summed.", "In meV per magnetic atom, the energy along [110] less that along c is made of −1.07 from spin–orbit coupling in second variation with smearing, +0.36 from removing the smearing and −0.07 from the dipolar fields between the atoms (without a sample's shape). Half the change in each element's spin–orbit energy is Mn +0.09, Ir −0.43. That splits what two elements cause together equally between them, and would add up to the first part if second order were exact. Here the shares add up to −0.34, which is far from it, so they are at best a rough guide to which element causes the anisotropy.", "Orbital moments are means over a site's atoms, projected on orthogonalised (Löwdin) atomic orbitals, in second variation, and positive where parallel to the atom's spin.", "The dipolar part is summed over the spin density of the run without spin–orbit coupling. It leaves out each atom's field on itself, taking an atom to be all the points that lie nearest to it.", "In its projected form, r²SCAN sees the spin density only along the direction that is being tested, so a tilt of the spins away from that direction has no exchange field.", "By the DFT code's own check, second variation's spin–orbit part may be off even in sign, through terms of higher order in the coupling or too coarse a k-mesh.", "The finest k-mesh has 13,824 points. The directions' energies are summed on it by tetrahedra, which have no smearing but converge more slowly with the k-mesh. The density, the spin and orbital moments and the elements' shares have a Gaussian smearing of 0.1 eV. The PAW data and the cutoff, of 627 eV, are the defaults of the DFT code."]}, "run_times": {"this_property": ["r²SCAN single point (8 atoms, 512 k-points, spin-polarised): 39 s on 4 vCPUs (Intel Xeon).", "NumPy and SciPy, dipolar sum over the spin density: 4 s on 4 vCPUs (Intel Xeon).", "r²SCAN single point with force-theorem magnetic anisotropy, continued from the converged state, 3 runs (8 atoms, 512 k-points, spin-polarised): from 89 s to 15 min (13,824-point k-mesh for the non-self-consistent bands) on 4 vCPUs (Intel Xeon), summing to 22 min.", "Together these used 92 vCPU-minutes."]}}